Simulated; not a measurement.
{"formula": "Mg3Ag2Ga4Al2", "space_group": "P-3m1", "property": "optical response and colour of a metal", "method": {"name": "r²SCAN", "program": "dft", "known_error": "In our tests on 21 metals, its reflectance near 633 nm missed the measured one by 4 percentage points in the median, but by 19 to 28 in copper, TiN and AuAl₂, and in an earlier test by 38 in VN."}, "notes": ["The spectrum is that of independent particles, without local fields or spin–orbit coupling. The free electrons' damping isn't calculated, but taken as 0.1 eV. The transitions between bands are smeared by 0.1 eV, and their lifetimes, which would smooth peaks and dips, are left out.", "A reflectance is a flat surface's at normal incidence, and the colour is that of its mirror reflection in daylight. They and ε are means over polarisations. The film is free-standing and has that mean ε, and the sunlight is AM1.5G. The sphere is far smaller than the wavelength, and a value for a range is a mean over photon energy.", "The lowest plasmon is taken as the first energy at which ε₁ rises through zero with an ε₂ under 2, or under 5 if that zero is sharp. The strongest peak of energy loss can lie far higher. Over 8 eV ε₁ often grazes zero, so the plasmon can be many eV wide, and another zero could have counted. Its energy hasn't been tested against measurement."], "values": {"unscreened_plasma_energy_of_free_electrons_eV": 5.17, "least_unscreened_plasma_energy_over_polarisations_eV": 3.76, "polarisation_of_plasmon_and_onset": "across c", "lowest_plasmon_eV": 13.13, "interband_onset_eV": null, "reflectance_percent": {"450 nm": 70, "550 nm": 71, "633 nm": 68, "650 nm": 67}, "permittivity_at_633_nm": {"ε1": -8.1, "ε2": 40}, "interband_ε2": {"0.5 eV": 56, "0.75 eV": 41, "1 eV": 39, "1.25 eV": 35, "1.5 eV": 37, "2 eV": 38, "3 eV": 18, "5 eV": 2.9}, "plasmonic_quality_−ε1/ε2_at_633_nm": 0.2, "colour_CIELAB": {"L*": 87, "a*": -1, "b*": 0, "C*": 1}, "sunlight_absorbed_by_an_opaque_piece_percent": 32, "daylight_through_a_10_nm_film_percent": 11, "width_of_hyperbolic_range_eV": 0.0, "absorption_of_a_small_sphere_in_water_um2_per_um3": {"400 to 700 nm": 8.5, "700 to 1350 nm": 3.7}, "mean_interband_ε2_from_800_to_2500_nm": 41}, "structure": {"cell": {"a": 4.375, "c": 12.443}, "sites": [["Mg", "1a", 0, 0, 0], ["Mg", "2c", 0, 0, 0.2603], ["Ag", "2d", "1/3", "2/3", 0.1438], ["Ga", "2d", "1/3", "2/3", 0.3626], ["Ga", "2d", "1/3", "2/3", 0.8997], ["Al", "2d", "1/3", "2/3", 0.5727]], "relaxed_in": "r²SCAN", "starting_structure": "a calculated one from the Alexandria database"}, "ground_state": {"method": "r²SCAN", "program": "dft", "energy_above_hull_meV_per_atom": 56, "magnetic_order": "none"}, "notes_on_the_results": {"notes": ["The free electrons' plasma energy is 5.17 eV (5.8 across c and 3.8 along c). The plasmon is given for light polarised across c, where the crystal conducts best. That polarisation's ε₁ first rises through zero at 1.35 eV, but with an ε₂ of 28 that is too damped to count as a plasmon. The lowest zero that is sharp, or has little loss, is the plasmon at 13.13 eV.", "Up to 8 eV, the mean ε₂ of the transitions between bands has local peaks of 58 at 0.6 eV and 43 at 1.7 eV. For light polarised across c, the ε₂ of the transitions between bands is already over 1 at 0.3 eV, the lowest energy that is looked at, so no onset is given. A clear window, in which it stays under 1 just above the plasmon, is looked for only where the plasmon lies under 5 eV.", "At 633 nm, by axis, ε is 1.8 + 40i across c and −28 + 40i along c. Depending on the polarisation, it reflects 64% across c and 77% along c, a contrast of 14 points by the unrounded values.", "The absorption of a small sphere of it in water has no strong, clear peak between 0.5 and 5 eV, but rises to 107 μm² per μm³ by 5 eV. The sphere's plasmon needs ε₁ near −3.5 and a small ε₂.", "From 1.61 eV to 1.99 eV, ε₁ is negative for one polarisation and positive for another, and that is the widest of several such stretches. But to count as hyperbolic it has to be larger in size than ε₂ in both, and no such range is 0.05 eV wide. Within that stretch it comes nearest at 1.72 eV, where ε is 8.6 + 34i across c and −18 + 64i along c."]}, "run_times": {"this_property": ["r²SCAN single point with independent-particle optics (11 atoms, 400 k-points, 125 bands, k·p interpolation between the k-points): 93 s on 4 vCPUs (AMD EPYC)."]}}